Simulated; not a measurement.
{"film": "amorphous In–Zn oxide (In:Zn = 1:1)", "defect": "two H in an oxygen vacancy", "method": "Plane-wave PAW DFT in VASP 6.6.1, with the potentials In_d, Ga_d_GW, Zn, O and H, at 450 eV, in a periodic amorphous cell of about 72 metal atoms, made self-consistent at the one k-point (¼, ¼, ¼). Each run begins with a rough one in PBEsol, which in a charged cell gives a BRMIX warning, as it starts from neutral atoms. Every run is a single point at a structure that r²SCAN relaxed in our DFT code, in a cell that a learned potential had quenched. A defect's structure is a minimum from a search about one site. It needn't be the lowest there, nor its charge the stable one. The cell has one defect for about 100 O, and a uniform background cancels any charge. Its O are matched to the perfect film's by the least movement, which also names any vacant site, and a distance from the defect is from the nearest of that site and its H. r²SCAN and LAK are meta-GGAs, and HSE06 is a screened hybrid. A shift is a core electron's binding energy, as XPS sees it, less its element's mean in the perfect cell. An initial-state shift has no hole, and is that of the depth of r²SCAN's 1s level, for the metals too. A shift with the hole comes from the cost in total energy of taking an electron from one atom's O 1s, In 3d, Ga 2p or Zn 2p shell and out of the cell, while the valence electrons relax, without spin, and the atoms and the other core electrons are held. That cost less the 1s level's depth is set against its mean over eight O, or two atoms of that metal, drawn at random from the perfect cell, and the difference is added to the initial-state shift. A defect's cell is aligned with the perfect one on the levels of the half of the atoms that lie furthest from the defect. The atoms described are any hydroxyl's O, the nearest metal to any H on metal and, where electrons are trapped, the nearby metal or pair of metals whose spheres gain most s electrons in r²SCAN. Beside an H, those must also match the metals that hold the electrons in our DFT code. If that leaves no O or no metal, the most changed one is added, which is that within 4 Å whose 1s level the defect moves most, up or down. In, Ga and Zn count as bonded to O within 2.65, 2.35 and 2.5 Å, and to H within 2.45, 2.2 and 2.25, and H to O within 1.3.", "film's_making": "The film is modelled by 7 cubic, periodic and stoichiometric cells of 162 atoms, with no surface and no hydrogen of their own. A learned potential cooled each from a melt, at 10 K/ps from 1,900 to 700 K, at no pressure. 5 more of this film's cells were dropped for beginning to crystallise. r²SCAN relaxed the cells to zero pressure, though a cube keeps a shear stress of about 1 GPa, and aged them: it put a vacancy (neutral, and +2) or a proton at each O, or a hydride beside each metal atom, relaxed, undid that and relaxed again, and kept any form that was over 0.04 eV lower with no O–O or metal–metal bond. A wider search can still find lower ones. A sputtered or ALD film isn't made so, and its structure may differ.", "known_errors": "An initial-state shift can have the wrong sign beside a defect: in our first 450 or so defects, r²SCAN's hole added 0.4 to 1.0 eV at a hydroxyl, and took 0.3 to 1.0 eV from a metal with trapped electrons, 0.2 ± 0.1 from a hydride's metal and 0.1 ± 0.2 from an O beside a vacancy. Beside a charged defect that was alone, with no free carriers, the shifts would be roughly 0.2 eV higher for each positive charge and lower for each negative one, which can be 100% of them, and that isn't added. The few drawn atoms leave the zero of the shifts with a hole unsure by about 0.04 eV, or 8% of a shift of 0.5 eV. In five defects' cells, a cutoff of 600 eV or four k-points moved r²SCAN's shifts by at most 0.01 eV, or 2% of their mean size. Between gases, such shifts were within about 5% of those of PySCF with all electrons, though each metal had only two or three gases. No larger cell was tried, and no second code has repeated a film.", "lab_check": "Against hydroxyls' measured O 1s shifts in eight crystalline hydroxides and oxyhydroxides, r²SCAN's were 14% (0.16 eV) off on average, mostly too small, which passes our bar of 25%. LAK's and HSE06's were 12% off. In amorphous InGaZnO₄, ZnGa₂O₄ and ZnAl₂O₄, seven separations of O 1s from a metal's line, less the same in that metal's own oxide, were 92% (0.23 eV) off in r²SCAN, which misses that bar, though the sources themselves scatter by 0.1 to 0.3 eV. The shifts of metal–metal bonds in GaSe and InSe had the right sign and were 33% too small, but are too few for a test. No shift at a vacancy or a hydride was checked.", "series": "XPS shifts: pairs of H in oxygen vacancies in amorphous In–Zn oxide (In:Zn = 1:1)", "cell": {"name": "cell 6, site 82", "atoms_with_no_defect": "In36 Zn36 O90", "side_Å": 12.78, "film's_density_g/cm³": 6.32}, "charge": "0", "hydrogen_is": "two H on metals", "metals_about_the_vacant_site_in_the_perfect_film": "In3", "atoms_within_4_Å_of_the_defect_or_described_below,_by_their_numbers_in_this_cell,_xyz_in_Å": "the vacant site: 0.63 -0.13 -0.47; H 161: 0.00 0.00 0.00; H 162: 0.73 -2.30 -1.40; Zn 50: 1.05 -3.32 -0.13; In 28: 1.83 -1.04 -2.36; In 1: -0.43 1.05 -1.58; In 33: 0.59 -0.47 1.80; O 160: 1.70 0.99 -1.79; Zn 51: -2.47 -0.17 0.56; Zn 61: -1.16 -4.07 -1.52; O 149: -1.40 -1.25 1.89; O 100: -0.03 -0.47 -3.25; O 89: -2.03 -2.36 -1.79; O 123: 2.29 -2.54 -3.74; O 157: 3.51 -1.69 -1.11; O 82: 0.17 1.57 2.39; O 75: -0.72 -3.99 0.42; O 145: 1.71 -2.21 1.30; O 85: 2.15 -4.75 -0.85; O 142: -2.54 0.50 -1.34; O 143: -0.96 2.81 -0.31; O 74: -0.07 -4.84 -3.08; In 3: 3.60 -3.64 -2.09; Zn 71: -1.39 2.42 1.68; O 92: 2.76 0.24 2.06; Zn 67: 3.46 -1.33 0.81; In 25: -1.59 -1.81 -3.75; Zn 54: 0.97 -3.83 -4.45; O 112: 2.33 2.99 0.30; O 116: -3.09 1.59 1.19; Zn 46: -2.25 -2.97 1.16; In 2: 3.44 1.77 -2.41; O 122: -0.87 2.13 -3.37; In 15: 2.17 2.33 2.36", "about_this_form": ["The film doesn't go back once this defect is undone, so its changes include a lasting rearrangement."], "atoms": [{"line": "O 1s of atom 85", "is": "the most changed O within 4 Å", "neighbours_(and_how_many_O_each_metal_has)": "Zn at 1.94 Å (3 O), Zn at 2.00 Å (4 O), In at 2.21 Å (6 O), In at 2.25 Å (6 O)", "from_the_defect_Å": 2.89, "in_the_perfect_film": "Zn at 1.88 Å (4 O), Zn at 2.04 Å (4 O), In at 2.15 Å (6 O), In at 2.23 Å (6 O)", "moved_from_there_Å": 0.12, "initial-state_shift_in_r²SCAN_eV": -0.07, "of_which_the_change_from_the_perfect_film_eV": -0.55, "shift_with_the_hole_eV": {"r²SCAN": -0.1, "LAK": -0.1, "HSE06": -0.12}}, {"line": "In 3d of atom 1", "is": "the nearest metal to an H on metal", "neighbours": "O at 2.13, 2.14, 2.19, 2.23 and 2.29 Å; H at 1.95 Å; nearest metal Zn at 3.12 Å", "from_the_defect_Å": 1.94, "in_the_perfect_film": "O at 2.12, 2.12, 2.20, 2.22, 2.24 and 2.30 Å; nearest metal Zn at 3.08 Å", "moved_from_there_Å": 0.21, "initial-state_shift_in_r²SCAN_eV": 0.06, "of_which_the_change_from_the_perfect_film_eV": 0.18, "shift_with_the_hole_eV": {"r²SCAN": -0.12, "LAK": -0.11, "HSE06": -0.12}}, {"line": "Zn 2p of atom 50", "is": "the nearest metal to an H on metal", "neighbours": "O at 1.93, 1.94 and 1.97 Å; H at 1.67 Å; nearest metal Zn at 2.72 Å", "from_the_defect_Å": 1.67, "in_the_perfect_film": "O at 1.88, 1.90, 1.94 and 2.18 Å; nearest metal Zn at 2.66 Å", "moved_from_there_Å": 0.78, "initial-state_shift_in_r²SCAN_eV": 0.14, "of_which_the_change_from_the_perfect_film_eV": -0.21, "shift_with_the_hole_eV": {"r²SCAN": -0.17, "LAK": -0.27, "HSE06": -0.21}}], "other_atoms_within_4_Å": {"columns": "the atom (and its neighbours), its distance from the defect in Å, its initial-state shift in r²SCAN, and the change in that from the perfect film, in eV", "rows": ["In 28 (5 O and 1 H, was 5 O) 1.93 0.07 -0.28", "In 33 (5 O and 1 H, was 6 O) 1.95 0.04 0.20", "O 160 (In3, was In4) 2.03 -0.06 -0.05", "Zn 51 (4 O) 2.53 0.12 -0.13", "Zn 61 (4 O) 2.59 0.01 -0.24", "O 149 (InZn3) 2.67 0.31 -0.19", "O 100 (In3Zn) 2.71 -0.11 -0.26", "O 89 (In2Zn) 2.79 -0.44 -0.25", "O 123 (In3Zn) 2.82 -0.07 -0.38", "O 157 (In3Zn) 2.86 0.05 -0.41", "O 82 (In2Zn2) 2.87 0.05 -0.02", "O 75 (Zn4) 2.88 0.05 -0.36", "O 145 (InZn3) 2.88 0.19 -0.10", "O 142 (In2Zn, was In3Zn) 2.91 -0.06 -0.14", "O 143 (In3Zn) 2.98 0.14 -0.15", "O 74 (In2Zn2) 3.14 0.24 -0.20", "In 3 (6 O) 3.25 -0.52 -0.23", "Zn 71 (4 O) 3.26 0.14 0.05", "O 92 (In3Zn2) 3.33 -0.05 0.09", "Zn 67 (4 O) 3.33 0.00 -0.06", "In 25 (5 O) 3.33 -0.10 -0.25", "Zn 54 (4 O) 3.42 -0.10 -0.23", "O 112 (In2Zn) 3.63 0.10 0.03", "O 116 (In2Zn2) 3.68 0.16 -0.03", "Zn 46 (4 O) 3.90 0.09 -0.35", "In 2 (4 O) 3.90 0.32 -0.16", "O 122 (In2Zn2) 3.97 -0.24 0.32", "In 15 (6 O) 3.97 -0.10 0.24"]}, "initial-state_shifts_in_r²SCAN_of_the_cell's_89_O": {"mean_change_from_the_perfect_film_of_the_17_within_4_Å_eV": -0.16, "greatest_eV": {"here": 0.59, "at_the_same_sites_in_the_perfect_film": 0.5}, "number_over_+0.8_eV": {"here": 0, "at_the_same_sites_in_the_perfect_film": 0}}, "mean_seconds_for_one_hole_on_16_vCPUs,_with_the_last_two_starting_from_r²SCAN's_orbitals": {"the start in PBEsol": 198, "r²SCAN": 385, "LAK": 492, "HSE06": 2046}, "run_times": ["r²SCAN ground state, with core levels and field gradients, in VASP, 2 runs (162 to 163 atoms): 517 to 661 s each on 16 vCPUs (AMD EPYC, Intel Xeon).", "single points with a core hole in r²SCAN, then LAK, then HSE06, in VASP, 3 runs (163 atoms): 2,616 to 3,707 s each on 16 vCPUs (AMD EPYC, Intel Xeon).", "LAK ground state, with core levels and field gradients, in VASP (163 atoms): 534 s on 16 vCPUs (AMD EPYC).", "HSE06 ground state, with core levels and field gradients, in VASP (163 atoms): 3,121 s on 16 vCPUs (AMD EPYC)."]}